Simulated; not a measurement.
{"material": "amorphous SiO₂/largely crystalline HfO₂ with an oxide layer of 50% Ca and 50% Sn", "family": "dipole layers between amorphous silica and largely crystalline hafnia", "design": {"dopant": "Sn", "codopant": "Ca", "share": 50}, "added_cations_1e14_per_cm2": {"Ca": 3.63, "Sn": 3.63}, "method": "Learned potentials made this structure. NEP89 quenched the two films, and PET-MAD relaxed them, and then, with every mass set to 25 u, melted the middle of the stack at 5000 K, held it at 3200 K for 4.5 ps, cooled it to 1400 K in 9 ps and then to 100 K, and relaxed it. r²SCAN at 500 eV (PAW, Γ point, dipole correction) then relaxed it for up to 12 steps, towards 0.12 eV/Å. Atoms tagged 0 stayed where the potentials put them, and those tagged 2 moved as one body. The undoped stacks' and crystalline oxides' values were calculated beforehand in the DFT code, with the same PAW files. A threshold shift is the vacuum step of a blank, which is the same stack with a layer of HfO₂, less this stack's.", "check_against_measurements": "This method missed its check: for six elements, differences between mean shifts were 0.32 V off, where 0.25 was allowed and predicting no change gives 0.44. That supports a large change's direction, and not its size. The other quantities are unchecked. No measured shift was compared for Ca. No measured shift was compared for Sn.", "limits": "There is no silicon channel, gate metal or fixed charge, and the layer was put at the interface by hand. The potentials have no explicit long-range electrostatics. PET-MAD's energies favour large dipoles more than r²SCAN's do, so it probably exaggerates differences between layers. The slab's free faces can set its gap. The melt's height is fixed by an assumed volume for each oxide, which the added thickness mostly repeats.", "note": "This is one small glass. Its step scatters from glass to glass by 0.6 to 1.2 V, depending on the layer, so only the mean of many is a prediction. A state's shares are as the DFT code divides it among the atoms, and another division would give other shares.", "zero_of_the_shifts": "The blank only adds HfO₂ to HfO₂, which should shift nothing, yet its vacuum step lies 0.26 ± 0.05 V from that of the stack with no layer, for an unknown cause. So the zero of these shifts is unsure by about that much, and those from the blank were mostly more negative than the measured ones.", "threshold_shift_of_all_cells_V": {"mean": -0.522, "standard_error": 0.074, "cells": 123, "mean_from_the_stack_with_no_layer": -0.273}, "r2SCAN": {"vacuum_step_hafnia_less_silica_eV": -2.445, "slab_gap_eV": 3.682, "highest_filled_state_shares": {"Si": 0.03, "O": 0.95, "Hf": 0.0, "Sn": 0.0, "Ca": 0.02}, "lowest_empty_state_shares": {"Si": 0.04, "O": 0.6, "Hf": 0.03, "Sn": 0.3, "Ca": 0.03}, "threshold_shift_V": 0.751, "largest_force_left_eV_per_angstrom": 0.104, "dopants": {"Ca": {"effective_coordination_number": 5.01, "oxygen_bond_angstrom": 2.346, "share_of_its_oxygens_on_Si": 0.55, "share_of_its_oxygens_on_Hf": 0.6}, "Sn": {"effective_coordination_number": 4.82, "oxygen_bond_angstrom": 1.992, "share_of_its_oxygens_on_Si": 0.5, "share_of_its_oxygens_on_Hf": 0.39}}, "Si_O_Si_bridges": 40, "oxygens_on_one_Si": 16, "O_O_bonds": 0}, "structure_from_the_learned_potentials": {"cell_angstrom": [10.5, 10.5, 29.0], "elements": "Si O O O O O Si O O O O O Si Si O Si O O O Si O O O Si O Si Si Si O O Si Si O Si Si Si O O O Si Si O Si O O Si O O O O O Si O Si O O O O Si O Si O Si O O O O O O O O O O O O O O O Hf Hf O O O O O Hf Hf Hf Hf O O O O O O O Hf O Hf Hf O Hf O Hf Hf O O O O O Hf O O O O O O Hf O O O Hf O O Hf Hf O Hf O O Hf O Hf Hf O Hf O O O O O O Hf Hf O Sn O O O Ca Sn O Ca Sn Sn O O O O O O O Ca Ca", "tags": "11011111001111111000010010000111011000100000100000101010101000101110011111122212122121211121221121222221222111211212211212111112221221221112221111111111111111111111", "positions_angstrom": [[9.974, 2.245, 11.689], [9.798, 6.201, 11.447], [5.498, 1.942, 7.838], [3.666, 7.015, 17.985], [8.36, 2.128, 11.746], [1.109, 7.6, 9.156], [2.327, 6.585, 9.54], [3.952, 1.59, 9.983], [8.62, 5.064, 6.738], [3.021, 6.167, 8.044], [3.259, 1.633, 12.583], [7.722, 7.755, 11.117], [6.584, 8.879, 10.89], [1.983, 8.873, 14.421], [2.9, 8.456, 13.11], [6.865, 8.114, 15.12], [5.213, 8.808, 11.78], [2.45, 4.68, 5.835], [6.457, 4.384, 8.067], [3.416, 8.642, 6.299], [3.221, 0.674, 7.478], [7.274, 5.196, 11.473], [1.993, 8.897, 7.095], [6.089, 3.212, 7.016], [0.002, 3.76, 11.766], [8.752, 9.887, 7.36], [2.376, 6.126, 6.53], [6.188, 8.374, 7.85], [5.011, 3.895, 6.012], [5.8, 1.688, 12.063], [3.965, 7.814, 12.033], [7.281, 0.981, 12.224], [9.232, 0.253, 6.061], [8.29, 6.269, 10.819], [0.595, 5.239, 11.671], [0.744, 7.982, 7.622], [3.233, 3.182, 7.831], [9.786, 8.64, 7.533], [8.341, 5.941, 9.224], [7.53, 5.58, 7.854], [8.826, 3.444, 6.639], [0.48, 1.343, 7.678], [0.002, 1.269, 6.119], [3.533, 9.895, 5.269], [3.346, 7.339, 10.588], [3.462, 3.5, 6.232], [7.404, 2.807, 6.168], [4.726, 8.61, 7.232], [8.807, 0.345, 8.68], [3.287, 2.171, 5.325], [8.022, 8.748, 16.086], [3.953, 1.818, 8.38], [0.161, 1.414, 12.891], [2.821, 0.724, 5.872], [4.589, 6.544, 12.837], [9.991, 2.781, 5.712], [7.714, 0.369, 13.619], [9.069, 2.975, 8.181], [1.985, 4.821, 14.451], [6.768, 6.92, 7.432], [9.789, 1.638, 8.739], [0.836, 6.633, 6.692], [4.347, 2.129, 11.494], [7.237, 9.408, 7.186], [7.257, 10.31, 11.079], [10.422, 1.749, 10.203], [7.606, 7.296, 13.916], [3.229, 7.18, 5.618], [1.272, 0.677, 5.358], [1.633, 5.392, 10.406], [0.612, 7.998, 14.464], [6.038, 8.634, 9.401], [9.023, 5.357, 20.069], [3.594, 4.665, 14.487], [1.387, 3.412, 18.324], [10.069, 5.279, 23.682], [2.012, 5.285, 23.721], [7.58, 3.537, 21.913], [2.613, 1.831, 17.919], [0.864, 0.03, 23.302], [0.467, 8.932, 16.936], [10.107, 3.529, 21.724], [2.014, 8.779, 23.721], [9.119, 3.729, 18.054], [4.814, 5.291, 23.663], [10.095, 10.454, 19.54], [3.445, 8.784, 22.187], [10.285, 3.648, 19.614], [2.485, 5.253, 18.462], [0.966, 8.777, 19.691], [4.816, 1.79, 23.665], [8.944, 8.662, 20.012], [10.106, 7.031, 21.725], [4.855, 7.036, 21.704], [9.416, 1.823, 20.073], [6.256, 8.88, 19.924], [8.697, 5.287, 22.209], [6.051, 1.641, 19.274], [8.697, 1.787, 22.209], [0.865, 7.032, 23.304], [7.582, 7.039, 21.914], [6.105, 0.039, 23.297], [4.814, 8.788, 23.661], [2.099, 8.848, 18.009], [0.866, 3.531, 23.304], [2.326, 0.031, 21.903], [4.854, 3.534, 21.708], [9.118, 6.96, 17.926], [1.746, 5.814, 15.759], [1.145, 0.596, 18.428], [6.107, 3.538, 23.296], [5.901, 9.677, 17.653], [6.544, 4.389, 19.416], [7.254, 5.289, 23.726], [3.906, 3.644, 17.878], [2.329, 3.534, 21.906], [10.07, 8.787, 23.681], [0.09, 7.029, 16.202], [5.574, 9.059, 14.864], [2.016, 1.78, 23.721], [6.618, 6.872, 18.514], [6.107, 7.039, 23.293], [3.59, 10.434, 17.894], [6.201, 6.78, 15.874], [4.966, 7.205, 19.587], [4.806, 10.433, 16.118], [3.508, 1.742, 19.902], [3.446, 1.784, 22.189], [7.257, 1.79, 23.731], [7.579, 0.04, 21.915], [5.004, 3.334, 19.624], [7.254, 8.79, 23.727], [3.445, 5.286, 22.189], [5.019, 10.41, 19.503], [2.326, 7.034, 21.902], [8.697, 8.79, 22.207], [6.997, 4.334, 16.612], [3.842, 5.305, 20.01], [1.093, 5.327, 19.946], [4.853, 0.037, 21.708], [10.074, 1.781, 23.677], [10.105, 0.027, 21.722], [10.361, 7.031, 19.639], [7.649, 8.716, 18.241], [5.954, 1.446, 16.148], [7.828, 5.275, 18.227], [6.371, 4.238, 13.992], [3.141, 1.545, 15.845], [8.647, 10.491, 18.188], [7.627, 1.975, 17.642], [1.898, 1.703, 13.979], [1.426, 5.507, 13.056], [9.499, 9.915, 14.364], [7.537, 5.477, 14.992], [5.565, 4.912, 12.349], [2.948, 8.784, 15.759], [1.383, 10.362, 14.383], [4.367, 3.76, 11.372], [3.666, 8.787, 19.992], [1.195, 6.808, 17.995], [1.247, 3.397, 14.694], [9.392, 5.633, 15.496], [4.992, 3.353, 15.696], [4.055, 6.82, 15.394]]}, "structure_after_r2SCAN": {"cell_angstrom": [10.5, 10.5, 29.0], "elements": "Si O O O O O Si O O O O O Si Si O Si O O O Si O O O Si O Si Si Si O O Si Si O Si Si Si O O O Si Si O Si O O Si O O O O O Si O Si O O O O Si O Si O Si O O O O O O O O O O O O O O O Hf Hf O O O O O Hf Hf Hf Hf O O O O O O O Hf O Hf Hf O Hf O Hf Hf O O O O O Hf O O O O O O Hf O O O Hf O O Hf Hf O Hf O O Hf O Hf Hf O Hf O O O O O O Hf Hf O Sn O O O Ca Sn O Ca Sn Sn O O O O O O O Ca Ca", "tags": "11011111001111111000010010000111011000100000100000101010101000101110011111122212122121211121221121222221222111211212211212111112221221221112221111111111111111111111", "positions_angstrom": [[9.875, 2.209, 11.671], [9.737, 6.148, 11.466], [5.498, 1.942, 7.838], [3.893, 6.422, 17.545], [8.258, 2.144, 11.734], [1.102, 7.598, 9.159], [2.295, 6.548, 9.508], [3.958, 1.467, 9.947], [8.62, 5.064, 6.738], [3.021, 6.167, 8.044], [3.137, 1.547, 12.438], [7.839, 7.864, 11.024], [6.599, 8.884, 10.841], [1.92, 8.683, 14.218], [2.874, 8.43, 12.918], [6.831, 7.835, 14.809], [5.26, 8.72, 11.76], [2.45, 4.68, 5.835], [6.457, 4.384, 8.067], [3.416, 8.642, 6.299], [3.221, 0.674, 7.478], [7.098, 5.33, 11.267], [1.993, 8.897, 7.095], [6.089, 3.212, 7.016], [-0.082, 3.713, 11.77], [8.752, 9.887, 7.36], [2.376, 6.126, 6.53], [6.188, 8.374, 7.85], [5.011, 3.895, 6.012], [5.699, 1.642, 12.129], [3.985, 7.75, 11.932], [7.205, 0.965, 12.186], [9.232, 0.253, 6.061], [8.27, 6.32, 10.761], [0.536, 5.179, 11.622], [0.744, 7.982, 7.622], [3.233, 3.182, 7.831], [9.786, 8.64, 7.533], [8.396, 5.962, 9.182], [7.53, 5.58, 7.854], [8.826, 3.444, 6.639], [0.48, 1.343, 7.678], [0.002, 1.269, 6.119], [3.533, 9.895, 5.269], [3.382, 7.254, 10.507], [3.462, 3.5, 6.232], [7.404, 2.807, 6.168], [4.726, 8.61, 7.232], [8.807, 0.345, 8.68], [3.287, 2.171, 5.325], [7.968, 8.498, 15.773], [3.953, 1.818, 8.38], [0.023, 1.307, 12.842], [2.821, 0.724, 5.872], [4.525, 6.46, 12.765], [9.991, 2.781, 5.712], [7.667, 0.269, 13.531], [9.069, 2.975, 8.181], [2.008, 4.581, 14.288], [6.768, 6.92, 7.432], [9.789, 1.638, 8.739], [0.836, 6.633, 6.692], [4.287, 2.047, 11.435], [7.237, 9.408, 7.186], [7.156, 10.369, 10.98], [10.385, 1.726, 10.212], [7.613, 7.07, 13.606], [3.229, 7.18, 5.618], [1.272, 0.677, 5.358], [1.561, 5.358, 10.356], [0.611, 7.733, 14.223], [6.0, 8.587, 9.396], [8.981, 5.056, 19.707], [3.616, 4.439, 14.238], [1.35, 3.105, 17.97], [10.019, 4.966, 23.306], [1.962, 4.971, 23.345], [7.53, 3.223, 21.537], [2.601, 1.59, 17.575], [0.814, -0.284, 22.926], [0.292, 8.706, 16.663], [10.056, 3.215, 21.348], [1.963, 8.465, 23.345], [9.101, 3.419, 17.701], [4.764, 4.977, 23.287], [10.007, 10.176, 19.183], [3.394, 8.47, 21.811], [10.261, 3.361, 19.248], [2.47, 4.98, 18.029], [0.888, 8.566, 19.439], [4.765, 1.477, 23.289], [8.887, 8.372, 19.637], [10.056, 6.717, 21.349], [4.805, 6.722, 21.328], [9.363, 1.534, 19.709], [6.215, 8.579, 19.574], [8.647, 4.973, 21.833], [6.003, 1.346, 18.926], [8.646, 1.473, 21.833], [0.814, 6.718, 22.928], [7.532, 6.725, 21.538], [6.055, -0.275, 22.92], [4.764, 8.474, 23.285], [1.956, 8.794, 17.723], [0.816, 3.217, 22.928], [2.276, -0.283, 21.527], [4.804, 3.22, 21.332], [9.17, 6.621, 17.572], [1.8, 5.493, 15.668], [1.117, 0.288, 18.079], [6.056, 3.224, 22.92], [5.832, 9.361, 17.313], [6.457, 4.15, 19.037], [7.204, 4.975, 23.35], [3.883, 3.313, 17.508], [2.278, 3.22, 21.53], [10.019, 8.473, 23.305], [0.127, 6.765, 15.948], [5.508, 8.746, 14.592], [1.966, 1.466, 23.345], [6.687, 6.596, 18.202], [6.056, 6.725, 22.917], [3.569, 10.217, 17.574], [6.247, 6.485, 15.565], [4.963, 6.836, 19.195], [4.756, 10.166, 15.797], [3.458, 1.464, 19.567], [3.396, 1.47, 21.813], [7.207, 1.476, 23.355], [7.528, -0.274, 21.539], [4.955, 3.04, 19.267], [7.204, 8.476, 23.351], [3.394, 4.972, 21.813], [4.99, 10.098, 19.153], [2.276, 6.72, 21.526], [8.646, 8.476, 21.831], [7.056, 4.055, 16.242], [3.754, 4.97, 19.663], [1.028, 5.05, 19.506], [4.803, -0.277, 21.332], [10.024, 1.467, 23.301], [10.054, -0.287, 21.346], [10.372, 6.771, 19.292], [7.607, 8.442, 17.891], [5.886, 1.176, 15.862], [7.826, 4.973, 17.886], [6.409, 4.034, 13.672], [3.088, 1.257, 15.535], [8.567, 10.233, 17.839], [7.597, 1.692, 17.275], [1.794, 1.48, 13.826], [1.43, 5.377, 12.981], [9.415, 9.653, 14.164], [7.612, 5.235, 14.656], [5.467, 4.848, 12.18], [2.856, 8.551, 15.573], [1.252, 10.141, 14.218], [4.299, 3.668, 11.219], [3.619, 8.423, 19.539], [1.33, 6.718, 17.738], [1.244, 3.19, 14.564], [9.473, 5.399, 15.11], [5.047, 3.115, 15.359], [4.07, 6.598, 15.218]]}, "run_times": ["melt and quench of 2 cells with the learned potential PET-MAD, 64 runs (164 atoms): 2,916 to 5,098 s each on 4 vCPUs (AMD EPYC, Intel Xeon).", "r²SCAN relaxation, 128 runs (164 atoms): 119 to 1,020 s each on 16 vCPUs (AMD EPYC, Intel Xeon).", "HSE06 single point, 2 runs (164 atoms): 821 to 843 s each on 16 vCPUs (Intel Xeon)."]}